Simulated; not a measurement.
{"formula": "Y4MgAuZn2", "space_group": "R-3m", "property": "electric field gradients and quadrupole couplings", "method": {"name": "r²SCAN", "program": "dft", "known_error": "These runs use's own PAW data, which differ from the ground state's."}, "notes": ["The gradients are for atoms at rest. Vzz is the tensor's principal value of largest size. A coupling is the size of eQVzz/h, for the isotope's tabulated quadrupole moment Q (Stone, IAEA, INDC(NDS)-0833, 2021). A site's number counts its element's sites in the structure's order.", "Spin–orbit coupling is left out, which can move the gradients at and beside Au. In our tests it moved some heavy elements' by next to nothing, and Bi's in Bi₂Se₃ by over half."], "caution": "Some of these results are doubtful; see the notes after them.", "values": {"sites": {"Y1": {"Vzz_1e21_V_per_m2": 1.5, "asymmetry": 0.0}, "Y2": {"Vzz_1e21_V_per_m2": -1.1, "asymmetry": 0.0}, "Mg": {"Vzz_1e21_V_per_m2": -0.52, "asymmetry": 0.0, "isotope": "25Mg", "quadrupole_coupling_size_MHz": 2.49, "highest_NQR_line_MHz": 0.748}, "Au": {"Vzz_1e21_V_per_m2": 13.5, "asymmetry": 0.0, "Vzz_axis": "along c (towards a neighbouring Y)", "isotope": "197Au", "quadrupole_coupling_size_MHz": 179, "highest_NQR_line_MHz": 89.4}, "Zn": {"Vzz_1e21_V_per_m2": 1.31, "asymmetry": 0.0, "isotope": "67Zn", "quadrupole_coupling_size_MHz": 3.87, "highest_NQR_line_MHz": 1.16}}}, "structure": {"cell": {"a": 5.124, "c": 25.124}, "sites": [["Y", "6c", 0, 0, 0.1297], ["Y", "6c", 0, 0, 0.3816], ["Mg", "3a", 0, 0, 0], ["Au", "3b", 0, 0, 0.5], ["Zn", "6c", 0, 0, 0.2605]], "relaxed_in": "r²SCAN", "starting_structure": "a calculated one from the Alexandria database"}, "ground_state": {"method": "r²SCAN", "program": "dft", "energy_above_hull_meV_per_atom": 26, "magnetic_order": "none"}, "notes_on_the_results": {"notes": ["By Löwdin's projections in the DFT code, Au's d orbitals hold 9.56 electrons, and dxy + dx²−y² − (dxz + dyz)/2 − dz² is 0.00, with z along the axis of Vzz. These counts move charge from anions to cations, so they compare only between sites with like neighbours, and to about 0.03 electron. A positive imbalance makes Vzz more positive, but uneven p orbitals, which aren't counted, often outweigh it.", "The gradient at Au is less sure than the known error says. Those of linear gold(I) were 11 to 38% too small, and those of square-planar gold(III) up to 1.9 mm/s off, most of all where the measured one is near zero.", "At Y1, Y2, Mg and Zn, a coarser mesh of k-points may change the gradient by up to a quarter, or by 0.04 × 10²¹ V/m² where it is small."]}, "run_times": {"this_property": ["r²SCAN single point with electric field gradients (8 atoms, 2,048 k-points): 28 s on 4 vCPUs (AMD EPYC).", "r²SCAN single point with electric field gradients on a coarser k-mesh as a check (8 atoms, 1,323 k-points): 51 s on 4 vCPUs (Intel Xeon).", "r²SCAN single point (8 atoms, 500 k-points): 17 s on 4 vCPUs (AMD EPYC).", "Together these used 6.4 vCPU-minutes."]}}